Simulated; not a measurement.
{"formula": "LiBaF3", "space_group": "Pm-3m", "property": "formation and cohesive energy", "units": {"formation energy": "eV per atom", "cohesive energy": "eV per atom"}, "notes": ["These energies are for 0 K, without zero-point motion, and without spin–orbit coupling unless their method names it.", "The starting structure is a calculated one from the Materials Project, with 5 atoms in the primitive cell.", "A method without structure_from relaxed the crystal itself. Its time sums all of its runs on this crystal, with any search of magnetic orders. A method with structure_from starts from that ground state, whose runs its time leaves out, and so does one with relaxed_again_from, which then relaxes the crystal by its own method. Runs on elements and free atoms, which many crystals share, are mostly left out too. Machines differ, so like runs' times can differ severalfold. K-points are counted before symmetry."], "calculated": {"the local density approximation": [{"method": "LDA", "program": "dft", "notes": ["Its PAW files were made for PBE, and in tests two programs' LDA formation energies typically differed by 0.01 eV per atom, and by 0.02 in oxides."], "values": {"formation energy": -3.773}, "vCPU_hours": 0.014, "longest_run": "LDA relaxation (5 atoms, 128 k-points, 6 steps): 3 s on 4 vCPUs (AMD EPYC)"}], "GGAs": [{"method": "BLYP", "program": "dft", "values": {"formation energy": -3.617}, "vCPU_hours": 0.016, "longest_run": "BLYP single point (5 atoms, 128 k-points, spin-polarised): 3 s on 4 vCPUs (AMD EPYC)"}, {"method": "PBE", "program": "dft", "values": {"formation energy": -3.487}, "vCPU_hours": 0.013, "longest_run": "PBE relaxation (5 atoms, 128 k-points, 5 steps): 3 s on 4 vCPUs (AMD EPYC)"}, {"method": "PBEsol", "program": "dft", "values": {"formation energy": -3.524}, "vCPU_hours": 0.018, "longest_run": "PBEsol single point with band energies (5 atoms, 128 k-points, bands at 44 k-points): 6 s on 4 vCPUs (AMD EPYC)"}, {"method": "revPBE", "program": "dft", "values": {"formation energy": -3.353}, "vCPU_hours": 0.014, "longest_run": "revPBE single point (5 atoms, 128 k-points, spin-polarised): 3 s on 4 vCPUs (AMD EPYC)"}, {"method": "RPBE", "program": "dft", "values": {"formation energy": -3.356}, "vCPU_hours": 0.014, "longest_run": "RPBE relaxation (5 atoms, 128 k-points, 5 steps): 3 s on 4 vCPUs (AMD EPYC)"}], "GGAs with dispersion forces": [{"method": "PBE+D3", "program": "dft", "values": {"formation energy": -3.576}, "vCPU_hours": 0.016, "longest_run": "PBE+D3 relaxation (5 atoms, 128 k-points, 4 steps): 3 s on 4 vCPUs (AMD EPYC)"}, {"method": "revPBE+D3", "program": "dft", "values": {"formation energy": -3.514}, "vCPU_hours": 0.016, "longest_run": "revPBE+D3 relaxation (5 atoms, 128 k-points, 5 steps): 3 s on 4 vCPUs (AMD EPYC)"}], "meta-GGAs": [{"method": "r²SCAN", "program": "dft", "values": {"formation energy": -3.796, "cohesive energy": 5.05}, "vCPU_hours": 0.017, "longest_run": "r²SCAN single point (5 atoms, 128 k-points, spin-polarised): 3 s on 4 vCPUs (AMD EPYC)"}, {"method": "r²SCAN+D3", "program": "dft", "values": {"formation energy": -3.843}, "vCPU_hours": 0.018, "longest_run": "r²SCAN+D3 single point (5 atoms, 128 k-points, spin-polarised): 3 s on 4 vCPUs (AMD EPYC)"}, {"method": "r²SCAN+D4", "program": "dft", "values": {"formation energy": -3.828}, "vCPU_hours": 0.018, "longest_run": "r²SCAN+D4 relaxation (5 atoms, 128 k-points, 4 steps): 4 s on 4 vCPUs (AMD EPYC)"}, {"method": "r²SCAN+rVV10", "program": "dft", "values": {"formation energy": -3.852, "cohesive energy": 5.15}, "vCPU_hours": 0.016, "longest_run": "r²SCAN+rVV10 single point (5 atoms, 128 k-points, spin-polarised): 3 s on 4 vCPUs (AMD EPYC)"}], "hybrid functionals": [{"method": "B3LYP", "program": "dft", "values": {"formation energy": -3.788}, "vCPU_hours": 0.071, "longest_run": "B3LYP relaxation (5 atoms, 54 k-points, 6 steps): 6 s on 16 vCPUs (AMD EPYC)"}, {"method": "HSE06", "program": "dft", "values": {"formation energy": -3.634}, "vCPU_hours": 0.17, "longest_run": "HSE06 relaxation (5 atoms, 54 k-points, 5 steps): 28 s on 16 vCPUs (AMD EPYC)"}, {"method": "HSE06+D3", "program": "dft", "values": {"formation energy": -3.753}, "vCPU_hours": 0.097, "longest_run": "HSE06+D3 relaxation (5 atoms, 54 k-points, 4 steps): 11 s on 16 vCPUs (AMD EPYC)"}, {"method": "HSEsol", "program": "dft", "values": {"formation energy": -3.682}, "vCPU_hours": 0.16, "longest_run": "HSEsol single point with band energies (5 atoms, 5×5×5 k-mesh, bands at 1 k-point): 22 s on 16 vCPUs (AMD EPYC)"}, {"method": "PBE0", "program": "dft", "values": {"formation energy": -3.655}, "vCPU_hours": 0.072, "longest_run": "PBE0 relaxation (5 atoms, 54 k-points, 4 steps): 6 s on 16 vCPUs (AMD EPYC)"}, {"method": "r²SCAN0", "program": "dft", "values": {"formation energy": -3.882}, "vCPU_hours": 0.15, "longest_run": "r²SCAN0 relaxation (5 atoms, 54 k-points, 6 steps): 21 s on 16 vCPUs (Intel Xeon)"}, {"method": "r²SCANh", "program": "dft", "values": {"formation energy": -3.832}, "vCPU_hours": 0.081, "longest_run": "r²SCANh relaxation (5 atoms, 54 k-points, 4 steps): 7 s on 16 vCPUs (AMD EPYC)"}]}}